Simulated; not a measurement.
{"film": "NiAl", "face": "NiAl(100)", "precursor": "Ni(CH2CHCH2)Cp", "co_reactants": ["Al(CH3)3"], "abbreviations": {"CpH": "cyclopentadiene, C5H6", "Cp": "cyclopentadienyl, C5H5"}, "about": "A calculated cycle of thermal atomic layer deposition (ALD), in growth on one face of the film itself, so it says nothing of nucleation on another material. Its values are calculated, and use a measurement only where they say so. The precursor and the process may never have been tried, and volatility wasn't calculated. * marks an adsorbed species, (g) a gas and (s) a solid. Formulas show which atoms are joined, and no multiple bonds.", "caveat": "In rev-vdW-DF2's tests of this slab with Cl, CO and an adatom, a finer k-mesh than the energies' moved an energy of adsorption by up to 0.02 eV (1.4%), a wider cell (where the site was the same) by 0.007 eV (0.4%), and more held layers by 0.03 eV (1.9%), where the percentages are of those energies' mean size.", "series": ["Thermal ALD on NiAl(100) with Al(CH3)3, in which the metal's precursor changes", "Thermal ALD on NiAl(100) from Ni(CH2CHCH2)Cp, in which the co-reactant changes", "Thermal ALD from Ni(CH2CHCH2)Cp and Al(CH3)3, in which the film or its face changes"], "conditions": "Ni(CH2CHCH2)Cp at 10 Pa for 2 s, then Al(CH3)3 at 100 Pa for 10 s, each followed by 5 s in vacuum. Single Al(CH3)3 units are in equilibrium with larger molecules, which are taken to land as such units with no barrier.", "method": {"slab": "The slab was cut from the crystal at rev-vdW-DF2's lattice (a = 2.881 Å), and is 8.6 Å thick, with its lowest 57% of atoms held and Al outermost. In rev-vdW-DF2 its surface energy is 26% above that of the lowest face that was tried, (110), at chemical potentials midway between those of the film's equilibria with its two neighbouring solids.", "dft": "Plane-wave PAW DFT in our DFT code. Each adsorbed fragment and each step was calculated alone on a slab about 11 to 14 Å wide. Learned potentials proposed poses and paths, and rev-vdW-DF2 gave the structures and the adsorbates' harmonic vibrations. r²SCAN+rVV10, optB88-vdW and RPBE are single points on those. optB88-vdW is close kin to rev-vdW-DF2, so their agreement shows little. RPBE has no dispersion, and can leave a molecule unbound on those structures, which acts as a false barrier to its landing, so its kinetics means little for bulky precursors.", "network": "The steps were listed by rule: the loss of each ligand, the scissions of small fragments, chosen transfers of H and of ligands, and the ways to volatile products. A step outside that list may be faster. A metal complex or silane that any of our cycles doses is taken only in the pose in which it lands, even where a step makes it on the face. Some have a form that is lower by 0.2 to about 2 eV, so such a step can be far too slow. A larger ligand breaks down only by the one or two routes that a rough search with the learned potential PET-MAD found easiest, and takes H in one order. That choice matters: for one Ru precursor, adding other cycles' carbon fragments cut the growth 7 to 600 times, and the precursor's own deposition thousands of times. The co-reactant by itself runs on all this cycle's steps, which depend on the precursor's ligands, so its own deposit, and whether growth counts as self-limited, can differ greatly between cycles on one face.", "rates": "Harmonic transition-state theory, on the adsorbates' own modes less a saddle's lowest, with those under 50 cm⁻¹ raised to that, and ideal gases with their full entropy. There's no tunnelling, and equivalent paths count once. Diffusion and a molecule's landing in its adsorbed state are assumed to have no barrier. An atom joins or leaves a solid, with no barrier, as a bare adatom. On a flat face a lone one usually lies well above the solid, so the last ligand may leave more easily at a real step or island. A metal atom can also do so with one of the face's O, as at a kink, and in a further run with one halogen. Either can give etching, which may or may not be real. Where DFT's layers of a compound film's own elements, or of Al or Zn, gather into islands, atoms also pass straight between those and the solids, which can speed etching as well as growth, though a step's values are a lone adatom's. Other atoms first have to leave theirs.", "simulation": "Our own mean-field rate equations, with 15 sites a nm² and nothing fitted to measurements, ran from the clean face for up to 100 cycles. Residues can go on building up for thousands, so even a growth that isn't marked as still changing may later fall, or stop. By-products never return, one with a metal, Si or B but no C or H leaves no faster than its vapour pressure in that functional allows (where it isn't also a reactant, and the calculated solids and 100 Pa of O2 can make it up; RPBE's is often many powers of ten above the others', and can give false etching), and the face keeps its structure. In a cycle, residues stay on top and block the face, and a solid that their chemical potentials favour is only noted. The precursor was also run by itself, on the steps that all its cycles on this face share, and once more with its metal's carbides, nitrides, oxides and phosphides free to grow and one atomic layer of the film within reach. Any carbon of its own can also become graphite, with no barrier, in a third such run, and in no other. In those three its own O, and its N except on a nitride, are crowded as its other fragments are. No other solid has a surface of its own, so the model can miss the growth of an oxide that ends a real window. The cycles ended sooner only where they repeated exactly, or were very slow to integrate. Any others are marked as still changing if their deposit varied by over 5% plus 0.005 atoms a nm² in the last 30, unless they swing. A swing's mean can depend on the time steps. The metal and each calculated compound of the film's two elements can grow, with no barrier to nucleation or to mixing, though a bare metal atom reaches a compound only through its pure solid, and one atomic layer of the earlier film can react in each cycle, or in the whole of a reactant's run by itself. Many windows rest on that depth. Bare foreign adatoms that are under 1e-20 a site name no solid, unless the face also holds islands of them, or bare carbon chains.", "crowding": "A fragment's binding weakens as in DFT's layers of it, or of one with the same two or more atoms other than H, and steeply beyond the densest, which a small cell can make too sharp for a large ligand. Any other, and NH3, is raised by the layer's spreading pressure times its van der Waals footprint, and if it's volatile by at most its binding. Any attraction in DFT's layers is left out, unless single atoms gather into islands. A gas with a calculated vapour pressure counts as volatile above 1e-4 Pa, a sharp switch that can itself start or stop the growth. Only this cycle's own layers lend their curves, so another cycle on this face may crowd the same fragment differently. A molecule that may lie on top of the layer takes almost no room, so one that evaporates slowly can pile up past a layer. A metal complex's saddle is raised as its reactants are, and any other by the mean of its two sides. There are no hydrogen bonds between unlike species, so NH3 and H2O are hindered too much. In 5678 of our rev-vdW-DF2 calculations of a fragment or a saddle in a layer of another, made after this rule was chosen, the mean rise was 0.52 eV, and 0.80 eV by this rule, whose mean error was 0.50 eV (77% of the rises' mean size). 40% of those layers were of O, CO, Cl or F, and 75% on pure metals. A full layer can jam, since a step's products need their whole size in it, which can give a false lack of growth. Growth can be very sensitive to those sizes: making one residue 7% smaller cut one cycle's a hundredfold, and giving fragments that differ only in H their own sizes, in place of one, moved some onsets by over 200 K, in several functionals alike. The model also assumes that H crowds only H, that bare metal atoms crowd only each other, that a co-reactant's own O, N, halogen, Si, B, Al or Zn species crowd only each other (but for O beside a halide or oxide precursor), and that all the rest crowd each other. In DFT's layers those groups do crowd each other. The assumption stands in for a real layer's defects and for reactions on top of it, so the groups' amounts can add up to more than a real face holds. One further run has a single group. Where a layer was calculated in two cells, and its lone fragment binds more strongly in the wider one than in the narrower, that gain is left out, as is any smaller repulsion."}, "checks_against_measurements": ["This model missed our pass mark against published processes (70% of each outcome right, and temperatures within 50 K, better than guessing their median and 75% in order). So did an earlier version, whose cases guided its changes. It ran at its own doses, on flat faces, and is fitted to no case, but wasn't built blind to any. Growth counted, self-limited or not, at any temperature that the paper tried, unless one foreign solid stayed favoured. The figures are rev-vdW-DF2's. Its new cases are too few for a pass. Of 6 processes that grew the metal, it grew it in 3, but all of those are just old cases with one more dose. In 6 that grew an oxide or a nitride, it grew no metal, but nothing else either. For 7 precursors, its temperatures of decomposition were a mean 219 K from the published ones (42% of the absolute temperature; +162 K with its sign), or 120 K (23%; +40 K) if their carbon can become graphite, against 85 K for guessing their median. Many of the published ones are only upper bounds, and one is disputed. On the old cases, which are no test of the changes, it grew the metal in 19 of the 24 that did (RPBE in 4, and rev-vdW-DF2 in 2 if every adsorbate crowds every other), and wrongly in 3 of the 11 that didn't. It was off by 78 K (16%; +58 K) in 18 lowest reported temperatures of growth, against 47 K for guessing, and by 267 K (50%; +255 K) in 8 of decomposition, or 126 K (24%; +37 K) with graphite, against 86 K. Temperatures outside 50 to 650 °C count as those ends, and without graphite 9 of the 15 precursors didn't decompose below 650 °C. Most of the processes that grew the metal burn the ligands of Ru, Rh or Ir, and none confirms the model's growth from a chloride, or of a silicide or an aluminide.", "The model also missed our pass mark on published processes for Co, Cu, Ni, Pt, W and four nitrides, with no silicide or aluminide among them. They were listed beforehand, but the model was then changed after runs on closely related cycles, and a few weren't calculated. In rev-vdW-DF2 it grew the metal in 13 of 15 that did (7 if every adsorbate crowds every other, and 4 in RPBE), though two of those were only a Cu precursor's own decomposition. The count stayed at 13 until more of nitrogen's steps were added, which made it 14, but that came after these results had been seen, so the gain is no test. It grew the metal in just 2 of 12 more that had been set aside as poorer tests. It grew a conducting nitride in 2 of 10 that did, and only from 450 °C. Of 28 that gave an oxide, another nitride or nothing, it wrongly grew the conductor in 11 (4 with that crowding), and nothing in 14. With O₂ or O₃ as the only co-reactant, all 12 processes of Co, Cu, Ni and W really gave oxides, but it gave the metal in 7. It was off by a mean 122 K (23% of the absolute temperature; +89 K with its sign) in 11 lowest reported temperatures of growth, most of all on the nitrides, against 79 K for guessing their median. In 11 temperatures of decomposition, many only bounds and none on Cu or Ni, it was off by 264 K (51%; +264 K), or 135 K (26%; +84 K) with graphite, against 66 K. Those figures count as 650 °C the 2 that didn't grow below that, and the 7 that didn't decompose (1 with graphite).", "Against the tabulated enthalpies of 26 whole reactions of 12 precursors (halides, carbonyls and RuO₄), for each molecule of precursor, the mean absolute error was 1.57 eV (47% of the mean size) in rev-vdW-DF2, 1.59 (47%) in r²SCAN+rVV10, 1.94 (57%) in optB88-vdW and 1.76 (52%) in RPBE. Every one was too far uphill in every method, so the methods' spread doesn't show this error. VASP repeated three of them in all but RPBE, and was a further 0.05 to 0.36 eV uphill (2% to 13% of the error). In rev-vdW-DF2, 93 differences between them of over 0.3 eV (5.1 on average) were 15% off, and 95% had the right sign. So rev-vdW-DF2 missed our pass mark (0.5 eV and 15%). For 3 that burn two precursors' ligands, the mean absolute error was 5.53 eV (8.9% of the mean size) in rev-vdW-DF2, 4.46 (7.1%) in r²SCAN+rVV10, 5.67 (9.1%) in optB88-vdW and 4.88 (7.8%) in RPBE. So rev-vdW-DF2 missed our pass mark (the same).", "Against 15 barriers of small molecules on Ru, Rh, Ir and NiAl, derived from measurements (three are those of functionals that match molecular beams, one of them RPBE), the mean absolute error was 0.41 eV (46% of the mean size) in rev-vdW-DF2, 0.50 (55%) in r²SCAN+rVV10, 0.35 (39%) in optB88-vdW and 0.16 (18%) in RPBE. On average rev-vdW-DF2 put the 7 from the gas 0.56 eV (77%) too low, the 5 splittings on the surface 0.29 eV (31%) too low and the 3 recombinations 0.28 eV (22%) too high. In rev-vdW-DF2, 29 differences between them of over 0.2 eV (0.87 on average) were 58% off, and 86% had the right sign. So rev-vdW-DF2 missed our pass mark (0.2 eV and 25%, with differences under 50% off and 85% right in sign). RPBE met it. Trends between faces are barely tested. No measured case had a halogen, a precursor or a large ligand, or was on Mo or a silicide.", "Against 9 binding energies of H, O and small molecules on Ru, Rh and Ir, derived from measurements, the mean absolute error was 0.33 eV (29% of the mean size) in rev-vdW-DF2, 0.49 (43%) in r²SCAN+rVV10, 0.33 (29%) in optB88-vdW and 0.29 (25%) in RPBE. In rev-vdW-DF2, all of them were too strong. RPBE's error is mostly that of NH₃ and two alkanes, which it binds too weakly or not at all. In rev-vdW-DF2, 7 differences between them of over 0.2 eV (0.61 on average) were 25% off, and 100% had the right sign. So rev-vdW-DF2 missed our pass mark (0.2 eV and 25%, with differences under 50% off and 85% right in sign). Trends between faces are barely tested. No measured case had a halogen, a precursor or a large ligand, or was on Mo or a compound."], "this_network": {"fragments": 52, "steps": {"with a saddle": 71, "with no saddle on their lowest proposed path": 4, "with an estimated top": 3}, "layers": 12}, "how_steps_are_given": "Each functional's list is the reaction energy and the barrier (electronic, in eV), and log10 of the rate constant per second at 200, 300 and 400 °C. All are for the bare face, and count from reactants that lie apart, so crowding changes them. A rate is the constant times each reactant's coverage, and a landing's is for one site at its dose's pressure. The bonds and the prefactor are rev-vdW-DF2's, and the prefactor goes with the electronic barrier at 300 °C. The lists of fastest steps rank only scissions, chosen transfers and desorption, and not additions or most other reverse steps, which may be faster.", "cycle": {"simulation": "rev-vdW-DF2's at 400 °C", "outcome": "the cycles deposit an excess of the co-reactant's metal, with solid C favoured; the co-reactant by itself, from the clean face, goes on depositing its own metal", "route": "A closed route for one unit of film, which doesn't run at any useful rate. It's pieced together from the commonest steps in any of that simulation's cycles, with a preference for taking up a co-reactant and for ordinary by-products. It builds more of a large ligand than it takes up, by running that ligand's breakdown backwards. That is unlikely to be real, as the listed steps can make few other large molecules.", "net": {"reaction": "Ni(CH2CHCH2)Cp(g) + 2 Al(CH3)3(g) → NiAl(s) + 1/8 Al(CH3)2Cp(g) + 7/8 Al(CH2CHCH2)(CH3)2(g) + CpH(g) + 15/8 C2H4(g) + 7/4 H2(g)", "electronic energy, and free energy at 200, 300 and 400 °C with each gas at 1 bar, in eV": {"rev-vdW-DF2": [0.18, -1.35, -1.62, -1.88], "r²SCAN+rVV10": [0.46, -1.07, -1.34, -1.6], "optB88-vdW": [0.26, -1.28, -1.54, -1.8], "RPBE": [0.32, -1.22, -1.48, -1.75]}, "agreement": "The functionals agree on the sign at 300 °C, where they differ by up to 0.28 eV, or 19% of its mean size.", "by_other_methods": {"about": "Enthalpy at 298 K, partly from measurement. The gases and the solid's free atoms are in each method, in Gaussians, with rev-vdW-DF2's vibrations. The atoms condense by their elements' measured enthalpies of sublimation (CRC Handbook, 2000), and a compound forms from its elements in rev-vdW-DF2. It has no spin–orbit coupling, whose lowering of a heavy atom would put deposition further downhill. No rate or simulation uses it. Against the tabulated enthalpies of 12 reductions of gaseous halides and oxides by H₂, the mean absolute error was 0.46 eV (20% of the mean size) in ωB97M-V, 0.55 (23%) in ωB97M(2) and 0.35 (15%) in CCSD(T). So ωB97M-V missed our pass mark (0.5 eV and 15%). On the 26 reactions by which the slabs' methods were checked, the mean absolute error was 0.72 eV (21% of the mean size) in ωB97M-V, 0.85 (25%) in ωB97M(2) and 0.32 (9.4%) in CCSD(T). On the 3 that burn ligands, the mean absolute error was 1.68 eV (2.7% of the mean size) in ωB97M-V, 1.68 (2.7%) in ωB97M(2) and 0.32 (2.1%) in CCSD(T) (on the 1 that gave a value). No scored case had Rh or Ir. The double hybrid ωB97M(2) can break down on Ni and Co complexes: it gives 4.0 eV for Ni(CO)4 → Ni + 4 CO, over twice CCSD(T)'s 1.9. No scored case had Co.", "enthalpy_at_25_°C_eV": {"CCSD(T)": 0.53, "ωB97M-V": -0.35, "ωB97M(2)": 1.63}}}, "doses": [{"dose": "Ni(CH2CHCH2)Cp", "sum": "Ni(CH2CHCH2)Cp(g) + 1/4 Al(CH3)* + 13/8 Al* → NiAl(s) + 7/8 Al(CH2CHCH2)* + CpH(g) + 1/8 CHCHCH* + 1/4 C*", "steps": [{"step": "Ni(CH2CHCH2)Cp(g) → Ni(CH2CHCH2)(Cp)*", "rev-vdW-DF2": [-3.69, 0.0, 3.8, 3.8, 3.7], "r²SCAN+rVV10": [-3.88, 0.0, 3.8, 3.8, 3.7], "optB88-vdW": [-3.78, 0.0, 3.8, 3.8, 3.7], "RPBE": [-1.91, 0.0, 3.8, 3.8, 3.7]}, {"step": "Ni(CH2CHCH2)(Cp)* → Ni(Cp)* + CH2CHCH2*", "rev-vdW-DF2": [-1.28, 0.13, 11.3, 11.5, 11.6], "r²SCAN+rVV10": [-1.33, 0.15, 11.1, 11.3, 11.5], "optB88-vdW": [-1.28, 0.11, 11.5, 11.7, 11.8], "RPBE": [-1.71, 0.19, 10.7, 11.0, 11.2], "bonds_at_the_saddle": "Ni–C 3.27 Å", "log10_prefactor": 12.6}, {"step": "Ni(Cp)* → Ni* + (Cp)*", "rev-vdW-DF2": [-0.01, 1.02, 2.1, 3.9, 5.2], "r²SCAN+rVV10": [0.29, 1.28, -0.7, 1.6, 3.2], "optB88-vdW": [-0.15, 0.91, 3.3, 4.9, 6.0], "RPBE": [0.19, 1.13, 1.0, 3.0, 4.4], "bonds_at_the_saddle": "Ni–C 2.11 Å", "log10_prefactor": 12.9}, {"step": "Al* + CH2CHCH2* → Al(CH2CHCH2)*", "times": "5/8", "rev-vdW-DF2": [0.86, 1.17, 1.1, 3.4, 4.9], "r²SCAN+rVV10": [0.84, 1.23, 0.4, 2.8, 4.4], "optB88-vdW": [0.92, 1.17, 1.0, 3.3, 4.9], "RPBE": [0.96, 0.96, 3.0, 4.8, 6.1], "bonds_at_the_saddle": "Al–C 2.74 Å", "log10_prefactor": 13.6}, {"step": "Al(CH3)* + CH2CHCH2* → Al(CH2CHCH2)(CH3)*", "times": "1/4", "rev-vdW-DF2": [1.09, 1.13, 0.4, 2.5, 3.9], "r²SCAN+rVV10": [1.19, 1.19, 0.2, 2.3, 3.8], "optB88-vdW": [1.07, 1.17, 0.0, 2.1, 3.6], "RPBE": [1.22, 1.34, -1.9, 0.6, 2.3], "bonds_at_the_saddle": "Al–C 2.44 Å", "log10_prefactor": 12.4}, {"step": "Al(CH2CHCH2)(CH3)* → Al(CH2CHCH2)* + CH3*", "times": "1/4", "rev-vdW-DF2": [-0.45, 0.39, 8.1, 8.8, 9.3], "r²SCAN+rVV10": [-0.62, 0.23, 9.8, 10.2, 10.5], "optB88-vdW": [-0.38, 0.49, 7.1, 8.0, 8.6], "RPBE": [-0.25, 0.51, 6.9, 7.8, 8.4], "bonds_at_the_saddle": "Al–C 3.49 Å", "log10_prefactor": 12.2}, {"step": "CH2CHCH2* → CH2CHCH* + H*", "times": "1/8", "rev-vdW-DF2": [-0.01, 1.28, 1.6, 3.7, 5.2], "r²SCAN+rVV10": [0.04, 1.34, 1.0, 3.2, 4.8], "optB88-vdW": [-0.06, 1.29, 1.4, 3.6, 5.1], "RPBE": [0.08, 1.29, 1.5, 3.6, 5.1], "bonds_at_the_saddle": "C–H 1.57 Å", "log10_prefactor": 15.0}, {"step": "CH2CHCH* → CHCHCH* + H*", "times": "1/8", "rev-vdW-DF2": [-0.62, 0.88, 5.4, 6.9, 7.9], "r²SCAN+rVV10": [-0.79, 0.89, 5.3, 6.8, 7.8], "optB88-vdW": [-0.67, 0.88, 5.5, 6.9, 7.9], "RPBE": [-0.6, 0.88, 5.4, 6.9, 7.9], "bonds_at_the_saddle": "C–H 1.64 Å", "log10_prefactor": 14.6}, {"step": "CH3* → CH2* + H*", "times": "1/4", "rev-vdW-DF2": [-0.2, 1.3, -0.3, 1.8, 3.4], "r²SCAN+rVV10": [-0.18, 1.35, -0.9, 1.4, 2.9], "optB88-vdW": [-0.26, 1.34, -0.7, 1.5, 3.0], "RPBE": [-0.08, 1.41, -1.5, 0.8, 2.5], "bonds_at_the_saddle": "C–H 1.59 Å", "log10_prefactor": 13.2}, {"step": "CH2* → CH* + H*", "times": "1/4", "rev-vdW-DF2": [0.05, 1.64, -2.3, 0.5, 2.5], "r²SCAN+rVV10": [0.01, 1.76, -3.5, -0.5, 1.6], "optB88-vdW": [0.02, 1.67, -2.6, 0.3, 2.3], "RPBE": [0.07, 1.71, -3.0, -0.1, 2.0], "bonds_at_the_saddle": "C–H 1.61 Å", "log10_prefactor": 15.0}, {"step": "CH* → C* + H*", "times": "1/4", "rev-vdW-DF2": [-0.13, 1.45, -1.0, 1.5, 3.3], "r²SCAN+rVV10": [-0.22, 1.47, -1.2, 1.3, 3.1], "optB88-vdW": [-0.16, 1.49, -1.5, 1.1, 2.9], "RPBE": [0.04, 1.63, -3.0, -0.1, 1.9], "bonds_at_the_saddle": "C–H 1.73 Å", "log10_prefactor": 14.2}, {"step": "(Cp)* + H* → CpH*", "rev-vdW-DF2": [0.1, 1.26, -0.4, 2.0, 3.7], "r²SCAN+rVV10": [0.19, 1.34, -1.2, 1.3, 3.1], "optB88-vdW": [0.1, 1.29, -0.7, 1.8, 3.5], "RPBE": [0.05, 1.13, 1.0, 3.1, 4.6], "bonds_at_the_saddle": "C–H 1.65 Å", "log10_prefactor": 13.1}, {"step": "CpH* → CpH(g)", "rev-vdW-DF2": [2.69, 2.69, -9.8, -4.8, -1.4], "r²SCAN+rVV10": [2.81, 2.81, -11.1, -5.9, -2.3], "optB88-vdW": [2.77, 2.77, -10.7, -5.5, -2.0], "RPBE": [1.6, 1.6, 1.9, 4.8, 6.8], "log10_prefactor": 18.9}, {"step": "Ni* → Ni(s)", "reaction_energy_eV": {"rev-vdW-DF2": 0.21, "r²SCAN+rVV10": -0.05, "optB88-vdW": 0.28, "RPBE": 0.38}}, {"step": "Ni(s) + Al* → NiAl(s)", "reaction_energy_eV": {"rev-vdW-DF2": -0.79, "r²SCAN+rVV10": -0.84, "optB88-vdW": -0.71, "RPBE": -0.78}}]}, {"dose": "Al(CH3)3", "sum": "2 Al(CH3)3(g) + 7/8 Al(CH2CHCH2)* + 1/8 CHCHCH* + 1/4 C* → 1/8 Al(CH3)2Cp(g) + 7/8 Al(CH2CHCH2)(CH3)2(g) + 1/4 Al(CH3)* + 13/8 Al* + 15/8 C2H4(g) + 7/4 H2(g)", "steps": [{"step": "Al(CH3)3(g) → Al(CH3)3*", "times": "2", "rev-vdW-DF2": [-1.49, 0.0, 5.0, 4.9, 4.9], "r²SCAN+rVV10": [-1.74, 0.0, 5.0, 4.9, 4.9], "optB88-vdW": [-1.47, 0.0, 5.0, 4.9, 4.9], "RPBE": [-0.5, 0.0, 3.9, 3.2, 2.8]}, {"step": "Al(CH3)3* → Al(CH3)2* + CH3*, with no saddle by assumption", "times": "2", "note": "Many starts of Al(CH3)3* fell apart as they relaxed on the learned potential PET-MAD, so the simulation lets it split and rejoin with no saddle, beside any path that has one. DFT didn't test that.", "reaction_energy_eV": {"rev-vdW-DF2": -0.74, "r²SCAN+rVV10": -0.69, "optB88-vdW": -0.77, "RPBE": -0.96}}, {"step": "Al(CH3)2* → Al(CH3)* + CH3*", "times": "2", "rev-vdW-DF2": [-0.82, 0.06, 11.9, 12.0, 12.1], "r²SCAN+rVV10": [-0.79, 0.16, 10.8, 11.1, 11.3], "optB88-vdW": [-0.89, 0.01, 12.4, 12.4, 12.4], "RPBE": [-0.97, 0.07, 11.7, 11.9, 12.0], "bonds_at_the_saddle": "Al–C 2.98 Å", "log10_prefactor": 12.5}, {"step": "Al(CH3)* → Al* + CH3*", "times": "7/4", "note": "Its top isn't a converged saddle, but is held where a learned potential's was.", "rev-vdW-DF2": [-0.22, 0.78, 3.4, 4.8, 5.8], "r²SCAN+rVV10": [-0.27, 0.82, 3.0, 4.5, 5.5], "optB88-vdW": [-0.23, 0.81, 3.1, 4.6, 5.6], "RPBE": [0.01, 1.11, 0.0, 2.0, 3.4], "log10_prefactor": 11.7}, {"step": "Al(CH2CHCH2)* + CH3* → Al(CH2CHCH2)(CH3)*", "times": "7/8", "rev-vdW-DF2": [0.45, 0.84, 3.5, 5.1, 6.1], "r²SCAN+rVV10": [0.62, 0.85, 3.4, 5.0, 6.1], "optB88-vdW": [0.38, 0.87, 3.2, 4.8, 6.0], "RPBE": [0.25, 0.76, 4.4, 5.8, 6.8], "bonds_at_the_saddle": "Al–C 3.49 Å", "log10_prefactor": 12.4}, {"step": "Al(CH2CHCH2)(CH3)* + CH3* → Al(CH2CHCH2)(CH3)2*", "times": "7/8", "rev-vdW-DF2": [0.32, 0.63, 4.6, 5.8, 6.6], "r²SCAN+rVV10": [0.22, 0.48, 6.2, 7.1, 7.8], "optB88-vdW": [0.36, 0.72, 3.6, 5.0, 5.9], "RPBE": [0.51, 0.92, 1.5, 3.3, 4.5], "bonds_at_the_saddle": "Al–C 2.69 Å", "log10_prefactor": 11.3}, {"step": "Al(CH2CHCH2)(CH3)2* → Al(CH2CHCH2)(CH3)2(g)", "times": "7/8", "rev-vdW-DF2": [2.67, 2.67, -8.9, -3.9, -0.5], "r²SCAN+rVV10": [2.8, 2.8, -10.3, -5.1, -1.5], "optB88-vdW": [2.75, 2.75, -9.7, -4.6, -1.1], "RPBE": [1.39, 1.39, 4.8, 7.3, 9.1], "log10_prefactor": 19.5}, {"step": "CH3* → CH2* + H*", "times": "15/4", "values": "as above"}, {"step": "2 CH2* → C2H4*", "times": "15/8", "rev-vdW-DF2": [0.4, 2.02, -8.0, -4.2, -1.6], "r²SCAN+rVV10": [0.43, 2.08, -8.7, -4.8, -2.1], "optB88-vdW": [0.49, 2.08, -8.6, -4.8, -2.1], "RPBE": [0.38, 2.07, -8.6, -4.7, -2.0], "bonds_at_the_saddle": "C–C 2.31 Å", "log10_prefactor": 13.5}, {"step": "C2H4* → C2H4(g)", "times": "15/8", "rev-vdW-DF2": [1.8, 1.8, -2.3, 0.9, 3.2], "r²SCAN+rVV10": [1.92, 1.92, -3.7, -0.2, 2.2], "optB88-vdW": [1.85, 1.85, -2.9, 0.5, 2.8], "RPBE": [1.25, 1.25, 3.5, 5.8, 7.3], "log10_prefactor": 16.7}, {"step": "C* + H* → CH*", "times": "1/8", "rev-vdW-DF2": [0.13, 1.58, -3.3, -0.4, 1.6], "r²SCAN+rVV10": [0.22, 1.69, -4.5, -1.4, 0.8], "optB88-vdW": [0.16, 1.65, -4.1, -1.1, 1.1], "RPBE": [-0.04, 1.6, -3.5, -0.6, 1.5], "bonds_at_the_saddle": "C–H 1.73 Å", "log10_prefactor": 13.5}, {"step": "CH* + C* → CHC*", "times": "1/8", "rev-vdW-DF2": [0.74, 2.26, -11.0, -6.8, -3.9], "r²SCAN+rVV10": [0.91, 2.46, -13.3, -8.7, -5.5], "optB88-vdW": [0.81, 2.29, -11.3, -7.1, -4.1], "RPBE": [0.83, 2.32, -11.7, -7.4, -4.4], "bonds_at_the_saddle": "C–C 2.28 Å", "log10_prefactor": 13.0}, {"step": "CHCHCH* + CHC* → CHCHCHCCH*", "times": "1/8", "rev-vdW-DF2": [0.14, 1.58, -4.1, -1.2, 0.9], "r²SCAN+rVV10": [0.28, 1.67, -5.1, -2.0, 0.2], "optB88-vdW": [0.16, 1.61, -4.5, -1.5, 0.7], "RPBE": [-0.02, 1.6, -4.3, -1.4, 0.7], "bonds_at_the_saddle": "C–C 2.21 Å", "log10_prefactor": 12.7}, {"step": "CHCHCHCCH* → cyclo[CCHCHCHCH]*", "times": "1/8", "rev-vdW-DF2": [0.19, 1.67, -4.6, -1.5, 0.6], "r²SCAN+rVV10": [0.09, 1.69, -4.8, -1.7, 0.5], "optB88-vdW": [0.33, 1.74, -5.3, -2.1, 0.1], "RPBE": [0.27, 1.79, -5.9, -2.6, -0.2], "bonds_at_the_saddle": "C–C 2.27 Å", "log10_prefactor": 13.2}, {"step": "cyclo[CCHCHCHCH]* + H* → (Cp)*", "times": "1/8", "rev-vdW-DF2": [-0.23, 1.32, -1.5, 0.9, 2.6], "r²SCAN+rVV10": [-0.15, 1.41, -2.3, 0.2, 2.0], "optB88-vdW": [-0.21, 1.41, -2.4, 0.1, 1.9], "RPBE": [-0.24, 1.42, -2.5, 0.1, 1.9], "bonds_at_the_saddle": "C–H 1.52 Å", "log10_prefactor": 12.6}, {"step": "Al* + (Cp)* → Al(Cp)*", "times": "1/8", "rev-vdW-DF2": [0.95, 1.54, -3.4, -0.5, 1.5], "r²SCAN+rVV10": [1.11, 1.71, -5.2, -2.1, 0.2], "optB88-vdW": [0.94, 1.53, -3.3, -0.5, 1.5], "RPBE": [1.07, 1.58, -3.8, -0.9, 1.2], "bonds_at_the_saddle": "Al–C 2.66 Å", "log10_prefactor": 13.0}, {"step": "Al(Cp)* + CH3* → Al(CH3)(Cp)*", "times": "1/8", "rev-vdW-DF2": [0.39, 0.96, 2.2, 4.0, 5.2], "r²SCAN+rVV10": [0.47, 0.89, 3.0, 4.6, 5.7], "optB88-vdW": [0.37, 1.02, 1.6, 3.5, 4.8], "RPBE": [0.24, 1.1, 0.8, 2.8, 4.2], "bonds_at_the_saddle": "Al–C 3.58 Å", "log10_prefactor": 12.4}, {"step": "Al(CH3)(Cp)* + CH3* → Al(CH3)2(Cp)*", "times": "1/8", "rev-vdW-DF2": [0.29, 0.78, 3.9, 5.4, 6.4], "r²SCAN+rVV10": [0.21, 0.72, 4.7, 6.0, 6.9], "optB88-vdW": [0.32, 0.81, 3.7, 5.1, 6.2], "RPBE": [0.46, 0.96, 2.0, 3.8, 5.0], "bonds_at_the_saddle": "Al–C 3.47 Å", "log10_prefactor": 12.3}, {"step": "Al(CH3)2(Cp)* → Al(CH3)2Cp(g)", "times": "1/8", "rev-vdW-DF2": [2.7, 2.7, -8.9, -3.8, -0.3], "r²SCAN+rVV10": [2.79, 2.79, -9.8, -4.6, -0.9], "optB88-vdW": [2.79, 2.79, -9.8, -4.6, -0.9], "RPBE": [1.14, 1.14, 7.7, 9.9, 11.4], "log10_prefactor": 19.9}, {"step": "2 H* → H2*", "times": "7/4", "rev-vdW-DF2": [1.0, 1.2, 0.7, 2.9, 4.5], "r²SCAN+rVV10": [1.13, 1.35, -0.9, 1.6, 3.4], "optB88-vdW": [1.07, 1.28, -0.2, 2.2, 3.9], "RPBE": [0.84, 1.16, 1.1, 3.3, 4.8], "bonds_at_the_saddle": "H–H 0.83 Å", "log10_prefactor": 13.5}, {"step": "H2* → H2(g)", "times": "7/4", "rev-vdW-DF2": [0.04, 0.04, 11.3, 11.2, 11.1], "r²SCAN+rVV10": [0.03, 0.03, 11.4, 11.3, 11.2], "optB88-vdW": [0.05, 0.05, 11.2, 11.1, 11.0], "RPBE": [0.0, 0.0, 11.7, 11.5, 11.4], "log10_prefactor": 11.5}]}]}, "competing_reactions": {"fastest_steps_of_each_reactant_and_ligand": {"Ni(CH2CHCH2)(Cp)*": [{"step": "Ni(CH2CHCH2)(Cp)* → Ni(Cp)* + CH2CHCH2*", "values": "as above"}, {"step": "Ni(CH2CHCH2)(Cp)* → Ni(CH2CHCH2)* + (Cp)*", "rev-vdW-DF2": [-1.24, 0.18, 10.4, 10.9, 11.2], "r²SCAN+rVV10": [-1.31, 0.18, 10.4, 10.9, 11.2], "optB88-vdW": [-1.22, 0.18, 10.5, 10.9, 11.2], "RPBE": [-1.4, 0.02, 12.1, 12.3, 12.4], "bonds_at_the_saddle": "Ni–C 2.69 Å", "log10_prefactor": 12.5}, {"step": "Ni(CH2CHCH2)(Cp)* → Ni(CH2CHCH)(Cp)* + H*", "rev-vdW-DF2": [-0.39, 0.78, 5.1, 6.4, 7.3], "r²SCAN+rVV10": [-0.42, 0.88, 4.0, 5.5, 6.6], "optB88-vdW": [-0.43, 0.75, 5.4, 6.7, 7.5], "RPBE": [-0.36, 0.68, 6.1, 7.2, 8.0], "bonds_at_the_saddle": "C–H 1.42 Å", "log10_prefactor": 13.3}, {"step": "Ni(CH2CHCH2)(Cp)* → Ni(CH2CHCH2)Cp(g)", "rev-vdW-DF2": [3.69, 3.69, -21.4, -14.4, -9.6], "r²SCAN+rVV10": [3.88, 3.88, -23.5, -16.1, -11.0], "optB88-vdW": [3.78, 3.78, -22.4, -15.2, -10.2], "RPBE": [1.91, 1.91, -2.5, 1.2, 3.7], "log10_prefactor": 18.0}], "Al(CH3)3*": [{"step": "Al(CH3)3* → Al(CH3)2* + CH3*", "rev-vdW-DF2": [-0.74, 0.01, 12.4, 12.4, 12.4], "r²SCAN+rVV10": [-0.69, 0.13, 11.2, 11.4, 11.6], "optB88-vdW": [-0.77, 0.0, 12.7, 12.6, 12.6], "RPBE": [-0.96, 0.0, 13.0, 12.9, 12.9], "bonds_at_the_saddle": "Al–C 3.02 Å", "log10_prefactor": 12.5}, {"step": "Al(CH3)3* → Al(CH3)3(g)", "rev-vdW-DF2": [1.49, 1.49, 3.5, 6.1, 7.9], "r²SCAN+rVV10": [1.74, 1.74, 0.9, 3.9, 6.0], "optB88-vdW": [1.47, 1.47, 3.7, 6.2, 8.0], "RPBE": [0.5, 0.5, 13.0, 13.1, 13.1], "log10_prefactor": 19.2}], "CH2CHCH2*": [{"step": "CH2CHCH2* → CH2CHCH* + H*", "values": "as above"}], "(Cp)*": [{"step": "(Cp)* → cyclo[CCHCHCHCH]* + H*", "rev-vdW-DF2": [0.23, 1.55, -2.0, 0.6, 2.5], "r²SCAN+rVV10": [0.15, 1.56, -2.1, 0.6, 2.5], "optB88-vdW": [0.21, 1.63, -2.8, 0.0, 1.9], "RPBE": [0.24, 1.66, -3.2, -0.3, 1.7], "bonds_at_the_saddle": "C–H 1.52 Å", "log10_prefactor": 14.3}, {"step": "(Cp)* → CHCHCHCHCH*", "rev-vdW-DF2": [0.13, 1.61, -3.2, -0.3, 1.8], "r²SCAN+rVV10": [0.11, 1.66, -3.7, -0.7, 1.4], "optB88-vdW": [0.05, 1.55, -2.5, 0.3, 2.3], "RPBE": [0.16, 1.61, -3.2, -0.3, 1.8], "bonds_at_the_saddle": "C–C 2.47 Å", "log10_prefactor": 13.9}], "CH3*": [{"step": "CH3* → CH2* + H*", "values": "as above"}, {"step": "CH3* → CH3(g)", "rev-vdW-DF2": [2.71, 2.71, -12.1, -7.3, -4.0], "r²SCAN+rVV10": [2.61, 2.61, -11.1, -6.5, -3.3], "optB88-vdW": [2.72, 2.72, -12.2, -7.4, -4.1], "RPBE": [2.31, 2.31, -7.9, -3.9, -1.0], "log10_prefactor": 16.5}]}, "the_precursor_alone": {"about": "One dose and purge of the precursor on the clean face at 400 °C, in rev-vdW-DF2's simulation.", "gases_given_off_less_taken_up_per_nm2": {"H2(g)": 4.8, "Ni(CH2CHCH2)Cp(g)": -4.7, "AlCp(g)": 4.1, "C2H2(g)": 0.69, "CpH(g)": 0.3, "CH3CHCH2(g)": 0.071}, "left_on_each_nm2": {"Ni*": 7.2, "CHCHCH*": 4.0, "C*": 0.68, "Al(Cp)*": 0.27, "CHCHCHCCH*": 0.079}, "one_of_its_routes": "5/2 NiAl(s) + Ni(CH2CHCH2)Cp(g) → 1/2 Ni5Al3(s) + AlCp(g) + Ni* + CHCHCH* + H2(g)", "steps": [{"step": "Ni(CH2CHCH2)Cp(g) → Ni(CH2CHCH2)(Cp)*", "values": "as above"}, {"step": "Ni(CH2CHCH2)(Cp)* → Ni(CH2CHCH2)* + (Cp)*", "values": "as above"}, {"step": "Ni(CH2CHCH2)* → Ni(CH2CHCH)* + H*", "rev-vdW-DF2": [-0.04, 0.85, 5.7, 7.0, 7.9], "r²SCAN+rVV10": [-0.02, 0.91, 5.0, 6.4, 7.4], "optB88-vdW": [-0.12, 0.84, 5.7, 7.0, 7.9], "RPBE": [-0.03, 0.93, 4.8, 6.2, 7.3], "bonds_at_the_saddle": "C–H 1.66 Å", "log10_prefactor": 14.4}, {"step": "Ni(CH2CHCH)* → Ni* + CH2CHCH*", "rev-vdW-DF2": [-0.01, 0.45, 8.5, 9.3, 9.9], "r²SCAN+rVV10": [0.32, 0.66, 6.3, 7.5, 8.3], "optB88-vdW": [-0.15, 0.37, 9.4, 10.0, 10.5], "RPBE": [-0.01, 0.5, 8.0, 8.9, 9.5], "bonds_at_the_saddle": "Ni–C 2.71 Å", "log10_prefactor": 13.3}, {"step": "CH2CHCH* → CHCHCH* + H*", "values": "as above"}, {"step": "2 H* → H2*", "values": "as above"}, {"step": "H2* → H2(g)", "values": "as above"}, {"step": "5/2 NiAl(s) → 1/2 Ni5Al3(s) + Al*", "reaction_energy_eV": {"rev-vdW-DF2": 0.49, "r²SCAN+rVV10": 0.64, "optB88-vdW": 0.39, "RPBE": 0.51}}, {"step": "Al* + (Cp)* → Al(Cp)*", "values": "as above"}, {"step": "Al(Cp)* → AlCp(g)", "rev-vdW-DF2": [2.57, 2.57, -9.3, -4.5, -1.2], "r²SCAN+rVV10": [2.79, 2.79, -11.6, -6.4, -2.8], "optB88-vdW": [2.61, 2.61, -9.7, -4.8, -1.4], "RPBE": [1.37, 1.37, 3.5, 6.0, 7.8], "log10_prefactor": 18.1}]}, "by_thermodynamics": {"about": "Each reactant's most favourable overall reaction by itself or with the film, whatever its rate, among the calculated solids and this network's gases, by rev-vdW-DF2's free energy at 300 °C.", "Ni(CH2CHCH2)Cp": {"reaction": "3/2 NiAl(s) + Ni(CH2CHCH2)Cp(g) → 1/2 Ni5Al3(s) + 11/2 C(s) + 5/2 CH4(g)", "electronic energy, and free energy at 200, 300 and 400 °C with each gas at 1 bar, in eV": {"rev-vdW-DF2": [-4.69, -5.39, -5.53, -5.65], "r²SCAN+rVV10": [-4.73, -5.43, -5.56, -5.68], "optB88-vdW": [-4.82, -5.52, -5.65, -5.78], "RPBE": [-3.86, -4.56, -4.69, -4.82]}, "agreement": "The functionals agree on the sign at 300 °C, where they differ by up to 0.96 eV, or 18% of its mean size."}, "Al(CH3)3": {"reaction": "2 NiAl(s) + Al(CH3)3(g) → Ni2Al3(s) + 3/4 C(s) + 9/4 CH4(g)", "electronic energy, and free energy at 200, 300 and 400 °C with each gas at 1 bar, in eV": {"rev-vdW-DF2": [-1.76, -2.04, -2.1, -2.16], "r²SCAN+rVV10": [-1.78, -2.06, -2.12, -2.18], "optB88-vdW": [-1.71, -1.98, -2.04, -2.1], "RPBE": [-1.58, -1.86, -1.92, -1.98]}, "agreement": "The functionals agree on the sign at 300 °C, where they differ by up to 0.20 eV, or 10% of its mean size."}}, "decomposition_in_the_gas": {"method": "Single points in Gaussian bases in our DFT code, on PBE0-D3(BJ) structures, for the single steps that a search with the learned potential OrbMol-v2 found likeliest. Saddles have transition-state theory's rates, and bonds that break without one a ceiling, from rejoining at every collision. The rates are for 10 Pa of the vapour in 100 Pa of N2, and are forward ones alone, so less is lost where the products rejoin. Surfaces, chains and routes of several steps aren't counted, and can be far faster. Against 5 measured rates of silanes' and aluminium alkyls' eliminations at high pressure, the rates were off by a mean factor of 18.1 in ωB97M-V, 19.8 in PBE0-D3(BJ) and 86.0 in r²SCAN-D4. As free-energy barriers, in ωB97M-V, 8 differences between them of over 0.2 eV (0.68 on average) were 29% off, and 100% had the right sign. So ωB97M-V missed our pass mark (tenfold, with differences under 50% off and 85% right in sign). No transition metal's rate was checked, nor the slowing at low pressure. These rates aren't in the simulation.", "Ni(CH2CHCH2)Cp": {"fastest_at_400_°C": "Ni(CH2CHCH2)Cp → NiHCp + CH2CCH2", "doubts": ["Some of these results are doubtful; see the notes after them."], "log10 of a ceiling on the calculated channels' forward rate per second at 200, 300 and 400 °C": {"ωB97M-V": [-7.3, -2.6, 0.7], "PBE0-D3(BJ)": [-8.6, -3.6, -0.2], "r²SCAN-D4": [-12.4, -6.8, -2.9], "ωB97M(2)": [-23.1, -15.6, -10.4], "CCSD(T)": [-15.0, -8.9, -4.7]}, "notes_on_the_results": {"doubts": ["The fastest channel, Ni(CH2CHCH2)Cp → NiHCp + CH2CCH2, needs a change of spin, so its real rate may be lower by many powers of ten.", "ωB97M-V's energy of Ni(CH2CHCH2)Cp → NiHCp + CH2CCH2 is 70 kJ/mol below CCSD(T)'s 337 (both electronic), so the main value is unsure.", "The energy of Ni(CH2CHCH2)Cp → NiHCp + CH2CCH2 by ωB97M(2) lies 97 kJ/mol outside the other functionals' 267 to 313 (all electronic). Either side may be wrong."]}}, "Al(CH3)3": {"fastest_at_400_°C": "Al(CH3)3 → Al(CH3)2 + CH3", "log10 of a ceiling on the calculated channels' forward rate per second at 200, 300 and 400 °C": {"ωB97M-V": [-21.6, -14.8, -9.9], "PBE0-D3(BJ)": [-18.9, -12.6, -8.1], "r²SCAN-D4": [-17.6, -11.4, -7.1], "ωB97M(2)": [-21.1, -14.3, -9.6], "CCSD(T)": [-20.3, -13.7, -9.0]}}}}, "simulated_growth": {"about": "Simulated every 25 °C. Growth is the metal's atoms a nm² in the last cycle, and counts from 0.15. It's unlimited, as in chemical vapour deposition, if it's over 30 or if a dose of the precursor by itself still deposits over a quarter as much after 200 to 1,900 s of it, on the shared steps, which lack any traps or routes that this cycle's add. That deposit may then still be changing, by tenfold or more. What one reactant deposits otherwise is named at about that share, and etching is a net loss of the metal. Such rates assume an endless supply of gas. Self-limited growth needn't be saturated, since the cycle may clear the residues that stop a reactant by itself. A window is where growth is self-limited, the metal's share of the deposit is within 9 at.% of the film's, the precursor doesn't go on depositing with its residues, and no foreign solid is named. One is named only if it's favoured at the end of every dose (in unlimited growth, of the precursor's), among the elements and the incomplete set of compounds, nearly all binary, that were calculated. The face also has to hold over one atom a nm² of each of its foreign elements, even if only in whole ligands, so a solid may be favoured within a window too. Of several, the one that gains most for each of its atoms is named, though another may be more stable. All four functionals put every checked deposition from a halide, a carbonyl or RuO4 too far uphill, by about half of its enthalpy's mean size, so a lack of growth, or etching, may be false even where they agree.", "doubt": "Any metal from the precursor by itself grows at this compound face's rates, though it would soon cover the face, so such growth may be false. As the precursor lands, a ligand already lets go of much of its hold on the metal, so its binding includes that, and its first barriers aren't those of the whole molecule. Whether a search finds such a form is partly chance, and can make similar precursors' binding differ by over 2 eV. The precursor's carbon has no sink in the model's main runs, so any that stays shuts the face, and limits the growth by assumption. A lack of deposition by the precursor alone, or a window's upper end, is therefore no sign that it's stable. In the other limit, if its carbon can also become graphite with no barrier, which may be too easy, the precursor alone first goes on depositing at 450 °C in rev-vdW-DF2. Only bare C atoms and chains become graphite, so any other fragments can jam the face, and delay that by over 100 K. Near or below the simulated amounts of C*, DFT's layers rebuild the face or react, so their saturation is unsure, and a real face may go on reacting.", "rev-vdW-DF2": {"outcomes": {"50 °C": "no growth of NiAl", "75 to 325 °C": "no growth of NiAl, with solid C favoured", "350 °C": "no growth of NiAl, with solid C favoured; the co-reactant by itself, from the clean face, goes on depositing its own metal", "375 to 450 °C": "the cycles deposit an excess of the co-reactant's metal, with solid C favoured; the co-reactant by itself, from the clean face, goes on depositing its own metal", "475 to 525 °C": "the cycles deposit an excess of the co-reactant's metal, off the film's composition, with solid C favoured; the co-reactant by itself, from the clean face, goes on depositing its own metal", "550 °C": "the cycles deposit an excess of the co-reactant's metal, off the film's composition, with solid C favoured; a dose converts or removes nearly all of the main solid within reach, so the amounts may depend on that assumed depth; the co-reactant by itself, from the clean face, goes on depositing its own metal", "575 to 600 °C": "the cycles deposit an excess of the co-reactant's metal, off the film's composition, with solid C favoured; a dose converts or removes nearly all of the main solid within reach, so the amounts may depend on that assumed depth; the co-reactant by itself, from the clean face, goes on depositing its own metal; the precursor by itself deposits more if its residues can form Ni3C (which is unstable to its elements at 300 °C, and so stands for an impure film)", "625 to 650 °C": "unlimited growth, off the film's composition, with solid C favoured; a dose converts or removes nearly all of the main solid within reach, so the amounts may depend on that assumed depth; the co-reactant by itself, from the clean face, goes on depositing its own metal; the precursor by itself deposits more if its residues can form Ni3C (which is unstable to its elements at 300 °C, and so stands for an impure film)"}, "°C": [100, 150, 200, 250, 300, 350, 400], "Ni in a cycle": [0.0062, 0, 0.014, 0, 0, 0, 0], "Al in a cycle": [0, 0, 0.014, 0.021, 0.037, 0.36, 3.6], "Ni from the precursor alone, with no sink for its carbon": [0, 0, 0, 0, 0, -0.0083, 0], "Ni from the precursor alone, if its residues can form solids, and its carbon graphite, with no barrier": [0, 0, 0, 0, 0, -0.034, 0.026], "atoms from Al(CH3)3 alone, in one dose after a long exposure of the clean face": [0, 0, 0, 0.02, 0.011, 0.36, 3.6], "still_changing_in_the_last_cycle": "200 to 225 and 275 to 325 °C", "earlier_cycles_that_did_grow_where_the_last_doesn't,_if_ten_or_more": {"250 °C": 12}, "C left in broken ligands by its first dose": [9.6, 10, 12, 13, 14, 14, 13], "at_350_°C_where_the_cycles_give_no_growth": {"left_on_each_nm2": {"Al*": 11, "C*": 8.2, "Al(CH3)*": 5.8, "CHCHCHCCH*": 0.36}, "most_limiting_step": "CH* + C* → CHC*, in the dose and purge of Al(CH3)3. Its barrier on the bare face is 2.26 eV. Made ten times faster both ways, it raises the growth a few cycles later from 3e-08 to 0.11, the most of 44 tried that pile up no residue. Over the last 20 of 200 more cycles the mean growth is 0.12 with that haste, and 3.4e-08 without."}}, "r²SCAN+rVV10": {"outcomes": {"50 to 75 °C": "no growth of NiAl", "100 to 250 °C": "no growth of NiAl, with solid C favoured", "275 to 300 °C": "no growth of NiAl, with solid C favoured; the co-reactant by itself, from the clean face, goes on depositing its own metal", "325 to 525 °C": "the cycles deposit an excess of the co-reactant's metal, with solid C favoured; the co-reactant by itself, from the clean face, goes on depositing its own metal", "550 °C": "unlimited growth, off the film's composition, with solid C favoured; the co-reactant by itself, from the clean face, goes on depositing its own metal", "575 °C": "unlimited growth, off the film's composition, with solid C favoured; the co-reactant by itself, from the clean face, goes on depositing its own metal; the precursor by itself deposits more if its residues can form Ni3C (which is unstable to its elements at 300 °C, and so stands for an impure film)", "600 to 625 °C": "the cycles deposit an excess of the co-reactant's metal, off the film's composition, with solid C favoured; the co-reactant by itself, from the clean face, goes on depositing its own metal; the precursor by itself deposits more if its residues can form Ni3C (which is unstable to its elements at 300 °C, and so stands for an impure film)", "650 °C": "unlimited growth, off the film's composition, with solid C favoured; a dose converts or removes nearly all of the main solid within reach, so the amounts may depend on that assumed depth; the co-reactant by itself, from the clean face, goes on depositing its own metal; the precursor by itself deposits more if its residues can form Ni3C (which is unstable to its elements at 300 °C, and so stands for an impure film)"}, "°C": [100, 150, 200, 250, 300, 350, 400], "Ni in a cycle": [0, 0, 0, 0, 0, 0, 0], "Al in a cycle": [0, 0, 0.012, 0.043, 0.77, 8.7, 66], "Ni from the precursor alone, with no sink for its carbon": [0, 0, 0, 0, 0, 0, 0.0055], "Ni from the precursor alone, if its residues can form solids, and its carbon graphite, with no barrier": [0, 0, 0, 0, 0, 0, 0.016], "atoms from Al(CH3)3 alone, in one dose after a long exposure of the clean face": [0, 0, 0, 0.042, 0.78, 8.5, 66], "still_changing_in_the_last_cycle": "125 and 200 °C", "earlier_cycles_that_did_grow_where_the_last_doesn't,_if_ten_or_more": {"150 °C": 14}, "C left in broken ligands by its first dose": [9.6, 10, 11, 13, 14, 14, 14], "at_300_°C_where_the_cycles_give_no_growth": {"left_on_each_nm2": {"Al*": 9.1, "Al(CH3)*": 6.0, "CHCHCH*": 4.0, "C*": 1.4}, "most_limiting_step": "cyclo[CCHCHCHCH]* + H* → (Cp)*, in the dose and purge of Al(CH3)3. Its barrier on the bare face is 1.41 eV. Made ten times faster both ways, it raises the growth a few cycles later from 1.9e-06 to 3.8e-06, the most of 1 tried that pile up no residue. Over the last 20 of 200 more cycles the mean growth is 7.2e-07 with that haste, and 4e-08 without."}}, "optB88-vdW": {"outcomes": {"50 °C": "no growth of NiAl", "75 to 325 °C": "no growth of NiAl, with solid C favoured", "350 to 375 °C": "no growth of NiAl, with solid C favoured; the co-reactant by itself, from the clean face, goes on depositing its own metal", "400 to 450 °C": "the cycles deposit an excess of the co-reactant's metal, with solid C favoured; the co-reactant by itself, from the clean face, goes on depositing its own metal", "475 to 550 °C": "the cycles deposit an excess of the co-reactant's metal, off the film's composition, with solid C favoured; the co-reactant by itself, from the clean face, goes on depositing its own metal", "575 °C": "the cycles deposit an excess of the co-reactant's metal, off the film's composition, with solid C favoured; a dose converts or removes nearly all of the main solid within reach, so the amounts may depend on that assumed depth; the co-reactant by itself, from the clean face, goes on depositing its own metal", "600 to 625 °C": "the cycles deposit an excess of the co-reactant's metal, off the film's composition, with solid C favoured; a dose converts or removes nearly all of the main solid within reach, so the amounts may depend on that assumed depth; the co-reactant by itself, from the clean face, goes on depositing its own metal; the precursor by itself deposits more if its residues can form Ni3C (which is unstable to its elements at 300 °C, and so stands for an impure film)", "650 °C": "unlimited growth, off the film's composition, with solid C favoured; a dose converts or removes nearly all of the main solid within reach, so the amounts may depend on that assumed depth; the co-reactant by itself, from the clean face, goes on depositing its own metal; the precursor by itself deposits more if its residues can form Ni3C (which is unstable to its elements at 300 °C, and so stands for an impure film)"}, "°C": [100, 150, 200, 250, 300, 350, 400], "Ni in a cycle": [0, 0, 0.017, 0, 0, 0, 0], "Al in a cycle": [0, 0, 0.018, 0.024, 0.03, 0.28, 2.9], "Ni from the precursor alone, with no sink for its carbon": [-0.0077, 0, 0, 0, 0, -0.0096, 0], "Ni from the precursor alone, if its residues can form solids, and its carbon graphite, with no barrier": [-0.0077, 0, 0, 0, 0, 0.017, 0.061], "atoms from Al(CH3)3 alone, in one dose after a long exposure of the clean face": [0, 0, 0, 0, 0.028, 0.28, 2.8], "still_changing_in_the_last_cycle": "125 and 225 to 325 °C", "earlier_cycles_that_did_grow_where_the_last_doesn't,_if_ten_or_more": {"250 °C": 16}, "C left in broken ligands by its first dose": [6.8, 10, 13, 14, 14, 14, 13], "at_375_°C_where_the_cycles_give_no_growth": {"left_on_each_nm2": {"Al*": 9.8, "C*": 8.8, "Al(CH3)*": 5.9, "CHCHCHCCH*": 0.11}, "most_limiting_step": "CH* + C* → CHC*, in the dose and purge of Al(CH3)3. Its barrier on the bare face is 2.29 eV. Made ten times faster both ways, it raises the growth a few cycles later from 9.5e-08 to 0.26, the most of 37 tried that pile up no residue. Over the last 20 of 200 more cycles the mean growth is 0.14 with that haste, and 9.9e-08 without."}}, "RPBE": {"outcomes": {"50 to 75 °C": "no growth of NiAl", "100 to 275 °C": "no growth of NiAl, with solid C favoured", "300 °C": "no growth of NiAl, with solid C favoured; the co-reactant by itself, from the clean face, goes on depositing its own metal", "325 to 525 °C": "the cycles deposit an excess of the co-reactant's metal, with solid C favoured; the co-reactant by itself, from the clean face, goes on depositing its own metal", "550 to 625 °C": "unlimited growth, off the film's composition, with solid C favoured; the co-reactant by itself, from the clean face, goes on depositing its own metal; the precursor by itself deposits more if its residues can form Ni3C (which is unstable to its elements at 300 °C, and so stands for an impure film)", "650 °C": "unlimited growth, off the film's composition, with solid C favoured; a dose converts or removes nearly all of the main solid within reach, so the amounts may depend on that assumed depth; the co-reactant by itself, from the clean face, goes on depositing its own metal; the precursor by itself deposits more if its residues can form Ni3C (which is unstable to its elements at 300 °C, and so stands for an impure film)"}, "°C": [100, 150, 200, 250, 300, 350, 400], "Ni in a cycle": [0, 0.016, 0.012, 0, 0, 0.0053, 0], "Al in a cycle": [0, 0.017, 0.017, 0.011, 0.32, 3.1, 12], "Ni from the precursor alone, with no sink for its carbon": [0, 0, 0, 0, 0, -0.0076, 0], "Ni from the precursor alone, if its residues can form solids, and its carbon graphite, with no barrier": [0, 0, 0, 0, 0, -0.014, 0.017], "atoms from Al(CH3)3 alone, in one dose after a long exposure of the clean face": [0.0066, 0, 0.0058, 0.02, 0.28, 2.1, 11], "still_changing_in_the_last_cycle": "175 to 225, 275 and 375 °C", "earlier_cycles_that_did_grow_where_the_last_doesn't,_if_ten_or_more": {"200 °C": 12, "225 °C": 13}, "C left in broken ligands by its first dose": [9.6, 12, 12, 12, 12, 12, 12], "at_300_°C_where_the_cycles_give_no_growth": {"left_on_each_nm2": {"Al*": 9.7, "Al(CH3)*": 4.3, "CHCHCH*": 3.9, "C*": 0.23}, "most_limiting_step": "CHCHC* → C2H2* + C*, in the dose and purge of Al(CH3)3. Its barrier on the bare face is 1.02 eV. Made ten times faster both ways, it raises the growth a few cycles later from 5.5e-05 to 0.0044, the most of 18 tried that pile up no residue. Over the last 20 of 200 more cycles the mean growth is 0.0028 with that haste, and 4e-05 without."}}, "rev-vdW-DF2, if every adsorbate crowds every other": {"50 to 125 °C": "no growth of NiAl", "150 to 325 °C": "no growth of NiAl, with solid C favoured", "350 to 450 °C": "no growth of NiAl, with solid C favoured; the co-reactant by itself, from the clean face, goes on depositing its own metal", "475 °C": "growth, off the film's composition, with solid C favoured; the co-reactant by itself, from the clean face, goes on depositing its own metal", "500 °C": "the cycles deposit an excess of the co-reactant's metal, off the film's composition, with solid C favoured; the co-reactant by itself, from the clean face, goes on depositing its own metal", "525 °C": "unlimited growth, off the film's composition, with solid C favoured; the co-reactant by itself, from the clean face, goes on depositing its own metal; the precursor by itself deposits more if its residues can form Ni3C (which is unstable to its elements at 300 °C, and so stands for an impure film)", "550 to 650 °C": "unlimited growth, off the film's composition, with solid C favoured; a dose converts or removes nearly all of the main solid within reach, so the amounts may depend on that assumed depth; the co-reactant by itself, from the clean face, goes on depositing its own metal"}}, "one_simulated_cycle": {"about": "Cycle 100 of rev-vdW-DF2's simulation at 400 °C, on each nm². Only the largest amounts are given.", "doses": [{"dose": "Ni(CH2CHCH2)Cp", "gases_given_off_less_taken_up": {"Al(CH3)3(g)": 0.077, "CH3(g)": 0.019}, "left_after_its_purge": {"Al*": 10, "C*": 8.9, "Al(CH3)*": 4.7, "CHCHCHCCH*": 0.079}, "change_in_solids": {"Al(s)": 0.18}}, {"dose": "Al(CH3)3", "gases_given_off_less_taken_up": {"CH3(g)": 11, "Al(CH3)3(g)": -3.7, "H2(g)": 0.08, "C2H2(g)": 0.039}, "left_after_its_purge": {"Al*": 10, "C*": 8.9, "Al(CH3)*": 5.0, "CHCHCHCCH*": 0.078}, "change_in_solids": {"Al(s)": 3.5}}]}, "simulated_window_up_to_400_°C": {"rev-vdW-DF2": "none", "r²SCAN+rVV10": "none", "optB88-vdW": "none", "RPBE": "none", "agreement": "No functional has one.", "rev-vdW-DF2, if every adsorbate crowds every other": "none"}}